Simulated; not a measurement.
{"formula": "FeSi3", "space_group": "P2_1/m", "property": "orbital make-up of the electronic states", "method": {"name": "r²SCAN, with Löwdin's projections of the states", "program": "our DFT code", "known_error": "In our tests on 61 crystals, our DFT code and VASP agreed within 0.05 eV on a centre and 1 point on a share nine times in ten, but another choice of orbitals often changes a share by 10 to 60% of itself, and typically moves a centre by 0.1 eV, or by 0.3 for an early metal's d and 0.7 for a metal's p."}, "notes": ["Our DFT code projects the states on free atoms' orbitals, made orthogonal by Löwdin's method, and our own script averages over energy, so counts and shares are approximate.", "A shell's centre is the mean energy of the middle 80% of its filled states, over all its element's atoms, and its marks are the means around their 10% and 90% points. Its count includes its share of the bonds, so a formally empty shell has one too.", "Energies are from the Fermi level, and states are counted down to −12 eV, or −17 for Si 3p. A shell may have gaps between its marks, so its centre is a mean and needn't be a level. Weight in a distant band can pull a mark far out, and the centre too.", "Densities of states are of both spins, and are converged to about 5%, except beside narrow peaks and in dips. Those at the Fermi level are averaged over about 0.1 eV, so beside a steep edge they take in its tail.", "The rest of the states lies in shells that aren't named, such as most elements' outer s, or in no orbital, as between the atoms. Most metals' empty p shells aren't projected on, so their neighbours' counts and shares take in part of that weight.", "The remaining notes are on the crystal's structure and ground state.", "r²SCAN puts the magnetic metals Cr, Fe and Co too low in energy beside many of their compounds, so one that has been made can seem unstable, most of all where that element is among its competing phases."], "values": {"filled_shells": {"Fe 3d": {"electrons_per_atom": 7.2, "centre_eV": -2.63, "lower_mark_eV": -5.5, "upper_mark_eV": -1.1}, "Si 3p": {"electrons_per_atom": 2.7, "centre_eV": -4.82, "lower_mark_eV": -10.0, "upper_mark_eV": -1.5}}, "states_at_the_fermi_level_per_eV_per_atom": 0.13, "mean_states_per_eV_per_atom_in_ranges_from_the_fermi_level": {"−1.5 to 0 eV": 0.41, "−0.3 to 0 eV": 0.16, "0 to 0.3 eV": 0.18, "0 to 1.5 eV": 0.37}, "shares_at_the_fermi_level_percent": {"Si 3p": 46, "Fe 3d": 33, "the rest": 21}, "states_at_the_fermi_level_per_eV_per_atom_of_its_element": {"Fe 3d": 0.17, "Si 3p": 0.081}}, "structure": {"cell": {"a": 4.457, "b": 3.864, "c": 6.332, "beta": 92.26}, "sites": [["Fe", "2e", 0.149, 0.25, 0.1064], ["Si", "2e", 0.0131, 0.25, 0.7363], ["Si", "2e", 0.3468, 0.25, 0.4491], ["Si", "2e", 0.6493, 0.25, 0.052]], "relaxed_in": "r²SCAN", "starting_structure": "a calculated one from the Alexandria database"}, "ground_state": {"method": "r²SCAN", "program": "our DFT code", "energy_above_hull_meV_per_atom": 127, "magnetic_order": "none"}, "notes_on_the_results": {"notes": ["Within 1.5 eV of the Fermi level the density of states, per eV and atom and averaged over about 0.1 eV, is highest (0.80) at −1.45 eV. Within 1.5 eV of the Fermi level it is lowest (0.11) at +0.05 eV."]}, "run_times": {"this_property": ["Our DFT code, r²SCAN single point with density of states (8 atoms, 432 k-points, 2,805-point k-mesh for the density of states): 17 s on 16 vCPUs (AMD EPYC)."]}}